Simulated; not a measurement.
{"formula": "La3Ag2Au4", "space_group": "C2/m", "property": "optical response and colour of a metal", "method": {"name": "r²SCAN", "program": "dft", "known_error": "In our tests on 21 metals, its reflectance near 633 nm missed the measured one by 4 percentage points in the median, but by 19 to 28 in copper, TiN and AuAl₂, and in an earlier test by 38 in VN."}, "notes": ["The spectrum is that of independent particles, without local fields or spin–orbit coupling. The free electrons' damping isn't calculated, but taken as 0.1 eV. The transitions between bands are smeared by 0.1 eV, and their lifetimes, which would smooth peaks and dips, are left out.", "A reflectance is a flat surface's at normal incidence, and the colour is that of its mirror reflection in daylight. They and ε are means over polarisations. The film is free-standing and has that mean ε, and the sunlight is AM1.5G. The sphere is far smaller than the wavelength, and a value for a range is a mean over photon energy.", "r²SCAN puts the filled d bands of Ag and Au too high, so any transitions from them begin too low, in a true metal by some tenths of an eV. r²SCAN misplaces the f levels of La, so the transitions from or to them are unreliable.", "The lowest plasmon is taken as the first energy at which ε₁ rises through zero with an ε₂ under 2, or under 5 if that zero is sharp. The strongest peak of energy loss can lie far higher. Over 8 eV ε₁ often grazes zero, so the plasmon can be many eV wide, and another zero could have counted. Its energy hasn't been tested against measurement."], "structure": {"cell": {"a": 11.184, "b": 4.724, "c": 9.091, "beta": 114.14}, "sites": [["La", "2a", 0, 0, 0], ["La", "4i", 0.3401, 0, 0.3244], ["Ag", "4i", 0.3763, 0, 0.7103], ["Au", "4i", 0.0643, 0, 0.3958], ["Au", "4i", 0.2808, 0, 0.9424]], "relaxed_in": "r²SCAN", "starting_structure": "a calculated one from the Alexandria database"}, "values": {"unscreened_plasma_energy_of_free_electrons_eV": 4.25, "least_unscreened_plasma_energy_over_polarisations_eV": 3.66, "polarisation_of_plasmon_and_onset": "in the direction in which the crystal conducts best", "lowest_plasmon_eV": 11.13, "interband_onset_eV": null, "reflectance_percent": {"450 nm": 46, "550 nm": 52, "633 nm": 64, "650 nm": 67}, "permittivity_at_633_nm": {"ε1": -7.4, "ε2": 7.8}, "interband_ε2": {"0.5 eV": 64, "0.75 eV": 44, "1 eV": 36, "1.25 eV": 32, "1.5 eV": 21, "2 eV": 7.6, "3 eV": 5.0, "5 eV": 6.9}, "plasmonic_quality_−ε1/ε2_at_633_nm": 0.95, "colour_CIELAB": {"L*": 79, "a*": 2, "b*": 8, "C*": 9}, "sunlight_absorbed_by_an_opaque_piece_percent": 36, "daylight_through_a_10_nm_film_percent": 43, "width_of_hyperbolic_range_eV": 0.0, "absorption_of_a_small_sphere_in_water_um2_per_um3": {"400 to 700 nm": 34, "700 to 1350 nm": 4.2}, "mean_interband_ε2_from_800_to_2500_nm": 37}, "ground_state": {"method": "r²SCAN", "program": "dft", "energy_above_hull_meV_per_atom": 8, "magnetic_order": "none"}, "notes_on_the_results": {"notes": ["The free electrons' plasma energy is 4.25 eV (4.6 along b, 4.4 at 27° from c and 3.7 at 51° from a). The plasmon is given for light polarised in the direction in which the crystal conducts best. That polarisation's ε₁ first rises through zero at 3.10 eV, but with an ε₂ of 4.2 that is too damped to count as a plasmon. With such a loss a zero counts only if its width is under a fifth of its energy, and this one's width is 1.04 eV. The lowest zero that is sharp, or has little loss, is the plasmon at 11.13 eV.", "Up to 8 eV, the mean ε₂ of the transitions between bands has a local peak of 7.9 at 4.2 eV. For light polarised in the direction in which the crystal conducts best, the ε₂ of the transitions between bands is already over 1 at 0.3 eV, the lowest energy that is looked at, so no onset is given. A clear window, in which it stays under 1 just above the plasmon, is looked for only where the plasmon lies under 5 eV.", "At 633 nm, by axis, ε is −9.1 + 6.9i at 20° from c, −8.6 + 7.5i along b and −4.5 + 9.1i at 44° from a. Depending on the polarisation, the reflectance runs from 54 to 70%, a contrast of 17 points by the unrounded values.", "Between 0.5 and 5 eV, a small sphere of it in water absorbs with its most prominent peak at 2.80 eV, where its cross-section for each volume is 55 μm² per μm³ and ε is −2.9 + 4.6i for the polarisation that absorbs most. The sphere's plasmon needs ε₁ near −3.5 and a small ε₂.", "From 4.47 eV to 5.76 eV, ε₁ is negative for one polarisation and positive for another, and that is the widest of several such stretches. But to count as hyperbolic it has to be larger in size than ε₂ in both, and no such range is 0.05 eV wide. Within that stretch it comes nearest at 5.55 eV, where ε is −1.1 + 6.1i at 50° from a and 1.4 + 7.7i at 26° from c."]}, "run_times": {"this_property": ["r²SCAN single point with independent-particle optics (9 atoms, 288 k-points, 173 bands, k·p interpolation between the k-points): 3.6 min on 4 vCPUs (AMD EPYC)."]}}